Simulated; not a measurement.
{"formula": "Na2Se", "space_group": "Fm-3m", "property": "refractive index and optical absorption", "method": {"name": "r²SCAN+rVV10 by independent particles, moved to HSE06's gap, without excitons, local fields, phonons or spin–orbit coupling", "program": "dft", "known_error": "In our tests on 54 crystals with direct gaps over 1.2 eV, it missed the refractive index measured below the gap by 3% on average, while Abbe numbers were about a quarter too high, and absorption near the edge was often only half the measured."}, "notes": ["The onsets share the error of HSE06's gap. In our tests on 150 semiconductors to which it gave 1 to 4 eV, HSE06 missed the measured gap by 0.3 eV on average, and was up to about 1 eV too narrow in ionic ones.", "The remaining notes are on the crystal's structure and ground state.", "The gap in r²SCAN+rVV10 is typically 20 to 30% too narrow, by our tests."], "caution": "Some of these results are doubtful; see the notes after them.", "structure": {"cell": {"a": 6.751}, "sites": [["Na", "8c", 0.25, 0.25, 0.25], ["Se", "4a", 0, 0, 0]], "relaxed_in": "r²SCAN+rVV10", "starting_structure": "a measured one from the Crystallography Open Database"}, "values": {"refractive_index_at_long_wavelengths": 1.91, "electronic_permittivity": 3.66, "refractive_index_at_589_nm": 2.01, "abbe_number": 12, "onset_of_direct_absorption_at_1_per_μm_eV": 3.06, "onset_above_band_gap_eV": 0.01, "onset_of_direct_absorption_at_10_per_μm_eV": 3.85, "direct_absorption_at_589_nm_per_μm": 0, "efficiency_of_an_ideal_solar_cell_0.5_μm_thick_by_direct_absorption_percent": 3.9}, "ground_state": {"method": "r²SCAN+rVV10", "program": "dft", "energy_above_hull_meV_per_atom": 0, "magnetic_order": "none"}, "notes_on_the_results": {"notes": ["Every transition is moved up by 0.41 eV, which makes the least direct gap 3.05 eV, as in HSE06. That is also its band gap.", "The transition across r²SCAN+rVV10's least direct gap, at Γ, is allowed: its Kane energy 2|p|²/m is 7.72 eV, as a mean over polarisations. That is summed over the 3 transitions within about 0.03 eV of the lowest.", "Up to 10 eV, the mean ε₂, smoothed, has peaks of 5.9 at 5.5 eV, 5.8 at 7.4 eV and 6.3 at 8.3 eV.", "Sunlight (AM1.5G) offers 1.6 mA/cm² above the band gap of 3.05 eV, of which a film 500 nm thick on a mirror, with no reflection at its front, absorbs 1.5. With only the radiative loss of a perfect absorber with that gap, a film's efficiency would be 3.9%.", "Spin–orbit coupling, which is left out, narrows the least direct gap by 0.13 eV, and may move the onsets by as much.", "The remaining notes are on the crystal's structure and ground state.", "Learned potentials relaxed some other structures of this formula and put them higher, and DFT didn't calculate them, so one may still be lower."]}, "run_times": {"this_property": ["HSE06 single point with band energies (3 atoms, 5×5×5 k-mesh, bands at 2 k-points): 6 s on 16 vCPUs (AMD EPYC).", "r²SCAN+rVV10 single point with independent-particle optics, 2 runs (3 atoms, 6×6×6 k-mesh): 5 s (1 k-point for the optics, 7 empty bands) and 7 s (15 empty bands) on 4 vCPUs (AMD EPYC).", "Together these used 2.4 vCPU-minutes."]}}